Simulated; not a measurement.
{"material": "amorphous Al₆₇Ge₁₅Ca₁₃B₅ oxide", "family": "silicate glasses and oxynitrides", "design": {"base": "Al", "second": "Ge", "second_percent": 15, "third": "B", "third_percent": 5, "fourth": "Ca", "fourth_percent": 13, "nitrogen": 0}, "nominal_atomic_percent": {"Al": 26.69, "B": 1.99, "Ca": 5.18, "Ge": 5.98, "O": 60.16}, "method": "One cell of this glass, which learned potentials quenched from the melt and DFT then relaxed. One cell's values scatter about the glass's. Springs kept the hot anions from pairing. So fast a quench leaves more disorder than a real glass has, and the composition may really crystallise or unmix. VASP then calculated the cells in r²SCAN+rVV10 at one k-point, without spin. A cell counts as relaxed if no force is over 0.15 eV/Å. A learned potential proposes how the ions follow a strain or a field, and directions in which it slides are pinned. That can leave one cell's modulus a fifth too high. The moduli are Voigt's averages, an upper bound. Neighbours are counted within 1.32 times the cation's usual distance to its three nearest anions, and their means are over the cations. The mean bond length averages each kind of bond's median. The formation energy is from the elements' crystals and molecules, whose runs had their own cutoff and k-meshes, with no correction. The electrons' responses are plain r²SCAN's. The spectrum is of independent electrons on a finer mesh, with the empty bands raised by HSE06's shift. Tauc's line is fitted where α is 30,000 to 200,000 per cm, and no gap is given where it ends well below the cells' lowest transitions. The index is at 633 nm, from ε∞ in a finite field, with that spectrum's dispersion.", "check_against_measurements": {"summary": "Against measurements on dense films and bulk glasses of oxides and oxynitrides, this method's mean error, and its root-mean-square error in a change, were: density 1% low and 5% (45 cases); Young's modulus 18% low and 21% (29 cases); index 1% high and 3% (34 cases); dielectric constant κ 3% low and 37% (76 cases); Tauc gap 13% low and 23% (31 cases, and 1 with no value). Over amorphous materials of all sorts, they were 1% high and 2% for 50 bond lengths, and 1% high and 13% for 53 coordination numbers. No formation energy or thermal conductivity was compared.", "properties": {"density": {"bar": "met", "least_change_taken_as_resolved": "12%"}, "Young's modulus": {"bar": "missed, with an error in a change of 21% (23% among films), against a bar of 11% and 64% for predicting no change", "least_change_taken_as_resolved": "26%"}, "refractive index": {"bar": "missed, with an error in a change of 4.1% among films, against a bar of 3.5% and 19% for predicting no change", "least_change_taken_as_resolved": "7%"}, "dielectric constant κ": {"bar": "missed, with an error in a change of 37% (45% among films), against a bar of 15% and 90% for predicting no change", "least_change_taken_as_resolved": "45%"}, "Tauc gap": {"bar": "missed, with an error in a change of 23%, against a bar of 9% and 39% for predicting no change", "least_change_taken_as_resolved": "26%"}, "mean bond length": {"bar": "missed, with an error in a change of 2.7% among films, against a bar of 2% and 22% for predicting no change", "least_change_taken_as_resolved": "4%"}, "mean coordination number": {"bar": "missed, with an error in a change of 13% (15% among films), against a bar of 10% and 69% for predicting no change", "least_change_taken_as_resolved": "17%"}}}, "atoms_in_the_cell": {"Al": 28, "B": 2, "Ca": 5, "Ge": 6, "O": 62}, "density_g_per_cm3": 3.302, "youngs_modulus_gpa": 126.238, "mean_coordination": 4.707, "mean_bond_length_angstrom": 1.894, "formation_energy_ev_per_atom": -2.963, "static_dielectric_constant": 8.432, "refractive_index": 1.686, "tauc_gap_ev": 4.854, "bulk_modulus_gpa": 99.04, "shear_modulus_gpa": 49.022, "electronic_dielectric_constant": 2.796, "hse06_gap_between_levels_at_gamma_ev": 4.847, "failures": [], "structure_from_the_learned_potential": {"cubic_cell_side_angstrom": 10.676, "positions_angstrom": {"Al": [[0.024, 0.515, 9.183], [4.908, 2.867, 2.459], [0.24, 2.932, 7.599], [4.336, 4.791, 10.12], [2.391, 7.52, 3.474], [1.825, 2.443, 2.623], [8.084, 3.243, 6.037], [3.184, 9.747, 9.061], [7.373, 6.266, 8.917], [9.457, 6.521, 0.466], [5.057, 8.724, 4.076], [5.899, 1.84, 5.633], [8.47, 9.934, 0.793], [10.38, 0.203, 5.967], [8.707, 9.473, 7.468], [5.831, 6.903, 0.319], [5.129, 9.918, 6.947], [6.412, 9.261, 9.332], [7.885, 7.466, 2.686], [1.614, 6.694, 9.453], [2.425, 9.766, 5.702], [6.323, 2.542, 0.288], [3.443, 7.8, 0.755], [10.206, 8.15, 5.117], [5.593, 2.563, 8.041], [8.199, 6.172, 5.551], [4.147, 0.66, 3.788], [8.116, 4.109, 2.243]], "B": [[10.214, 7.254, 7.628], [2.73, 4.779, 2.411]], "Ca": [[7.665, 10.46, 4.227], [2.597, 1.957, 10.548], [8.813, 3.337, 9.552], [10.623, 5.254, 3.767], [0.77, 9.111, 0.6]], "Ge": [[2.166, 2.292, 5.524], [5.484, 6.511, 6.295], [9.843, 1.447, 2.786], [5.464, 5.651, 3.168], [3.093, 4.408, 7.557], [5.193, 10.407, 1.043]], "O": [[9.354, 8.075, 8.313], [8.643, 0.306, 2.185], [3.19, 8.771, 4.528], [5.848, 1.405, 1.564], [3.493, 3.12, 6.259], [6.409, 4.088, 2.868], [7.052, 9.756, 7.777], [6.706, 2.305, 9.313], [5.346, 8.207, 5.993], [0.738, 9.443, 5.842], [9.72, 10.391, 10.382], [5.275, 1.092, 7.154], [9.801, 0.183, 7.69], [7.117, 6.316, 7.131], [0.848, 1.632, 6.517], [9.016, 9.445, 5.725], [9.762, 6.838, 6.363], [3.388, 1.725, 2.416], [1.642, 10.618, 9.505], [5.316, 10.43, 5.061], [4.775, 3.428, 0.568], [6.745, 8.632, 3.369], [0.726, 7.461, 4.09], [3.973, 0.163, 10.505], [6.565, 6.449, 1.89], [4.15, 6.187, 0.618], [9.439, 3.129, 2.901], [7.798, 3.278, 0.777], [4.621, 10.035, 2.682], [4.034, 5.763, 6.844], [5.039, 8.531, 0.653], [9.028, 5.651, 1.977], [3.212, 9.975, 7.214], [0.684, 1.348, 1.871], [4.851, 9.196, 8.654], [6.302, 5.898, 4.823], [0.27, 2.287, 9.253], [1.383, 4.181, 7.234], [1.442, 3.137, 4.183], [9.243, 3.239, 7.345], [5.918, 5.528, 9.669], [4.03, 4.468, 2.889], [8.663, 4.582, 5.072], [6.362, 3.38, 6.662], [2.604, 8.155, 9.879], [4.405, 7.064, 3.43], [4.162, 3.445, 8.721], [8.788, 7.2, 4.196], [7.016, 7.707, 9.854], [2.347, 8.365, 1.923], [8.762, 5.637, 9.75], [2.076, 5.815, 2.905], [5.066, 2.144, 4.131], [2.683, 0.714, 4.852], [2.096, 3.855, 1.593], [7.63, 1.703, 5.309], [2.778, 5.334, 9.225], [0.78, 6.937, 7.979], [6.838, 10.21, 0.119], [10.079, 0.775, 4.357], [8.832, 8.187, 1.269], [0.445, 6.833, 0.089]]}}, "structure_relaxed_by_dft": {"cubic_cell_side_angstrom": 10.655, "positions_angstrom": {"Al": [[0.025, 0.513, 9.158], [4.91, 2.863, 2.459], [0.222, 2.942, 7.575], [4.325, 4.772, 10.108], [2.4, 7.51, 3.479], [1.819, 2.449, 2.578], [8.048, 3.235, 6.019], [3.18, 9.716, 9.041], [7.363, 6.242, 8.907], [9.443, 6.503, 0.475], [5.045, 8.714, 4.074], [5.882, 1.775, 5.618], [8.449, 9.905, 0.781], [10.35, 0.207, 5.946], [8.679, 9.468, 7.456], [5.817, 6.882, 0.323], [5.128, 9.893, 6.951], [6.393, 9.228, 9.316], [7.868, 7.449, 2.684], [1.615, 6.684, 9.442], [2.414, 9.754, 5.703], [6.328, 2.525, 0.293], [3.435, 7.781, 0.768], [10.188, 8.134, 5.116], [5.584, 2.562, 8.024], [8.183, 6.162, 5.538], [4.123, 0.667, 3.77], [8.112, 4.091, 2.257]], "B": [[10.197, 7.243, 7.62], [2.729, 4.782, 2.384]], "Ca": [[7.658, 10.432, 4.203], [2.6, 1.947, 10.485], [8.808, 3.321, 9.547], [10.62, 5.248, 3.777], [0.776, 9.106, 0.609]], "Ge": [[2.15, 2.305, 5.496], [5.469, 6.505, 6.288], [9.831, 1.438, 2.762], [5.451, 5.634, 3.167], [3.075, 4.408, 7.547], [5.182, 10.38, 1.046]], "O": [[9.332, 8.072, 8.297], [8.625, 0.295, 2.169], [3.188, 8.768, 4.531], [5.844, 1.391, 1.569], [3.474, 3.131, 6.245], [6.403, 4.069, 2.861], [7.024, 9.74, 7.761], [6.704, 2.312, 9.293], [5.347, 8.207, 5.976], [0.732, 9.426, 5.848], [9.696, 10.367, 10.351], [5.26, 1.08, 7.166], [9.772, 0.198, 7.669], [7.103, 6.304, 7.125], [0.82, 1.648, 6.483], [8.991, 9.428, 5.716], [9.741, 6.814, 6.355], [3.382, 1.725, 2.4], [1.637, 10.588, 9.482], [5.317, 10.44, 5.062], [4.786, 3.415, 0.573], [6.722, 8.622, 3.348], [0.738, 7.443, 4.101], [3.971, 0.158, 10.468], [6.549, 6.436, 1.894], [4.135, 6.166, 0.631], [9.445, 3.123, 2.91], [7.813, 3.234, 0.799], [4.6, 10.011, 2.687], [4.004, 5.781, 6.834], [5.032, 8.509, 0.66], [9.005, 5.641, 1.986], [3.207, 9.968, 7.208], [0.685, 1.344, 1.829], [4.835, 9.131, 8.636], [6.293, 5.899, 4.815], [0.282, 2.282, 9.223], [1.359, 4.194, 7.214], [1.439, 3.144, 4.138], [9.201, 3.242, 7.333], [5.904, 5.515, 9.653], [4.02, 4.456, 2.885], [8.632, 4.568, 5.047], [6.332, 3.36, 6.63], [2.601, 8.14, 9.874], [4.388, 7.052, 3.441], [4.155, 3.437, 8.709], [8.769, 7.199, 4.192], [7.011, 7.685, 9.842], [2.347, 8.366, 1.933], [8.756, 5.617, 9.738], [2.073, 5.816, 2.881], [5.05, 2.142, 4.127], [2.672, 0.716, 4.845], [2.1, 3.86, 1.55], [7.625, 1.683, 5.299], [2.769, 5.321, 9.216], [0.791, 6.944, 7.968], [6.825, 10.189, 0.109], [10.088, 0.734, 4.316], [8.815, 8.17, 1.268], [0.45, 6.822, 0.101]]}}, "run_times": ["melt and quench on the learned potential PET-MAD-S 1.6 (with VASP's single points, to correct its pressure), 6 runs (98 to 103 atoms): 6,110 to 7,718 s each on 4 vCPUs (AMD EPYC).", "r²SCAN+rVV10 relaxation in VASP, 6 runs (98 to 103 atoms): 410 to 1,129 s each on 16 vCPUs (AMD EPYC, Intel Xeon).", "r²SCAN response to a field in VASP, 4 runs (98 to 103 atoms): 592 to 1,519 s each on 16 vCPUs (AMD EPYC, Intel Xeon).", "r²SCAN+rVV10 force constants in VASP, 4 runs (98 to 103 atoms): 772 to 1,295 s each on 16 vCPUs (AMD EPYC).", "r²SCAN+rVV10 elastic constants in VASP, 6 runs (98 to 103 atoms): 1,143 to 1,688 s each on 16 vCPUs (AMD EPYC, Intel Xeon).", "HSE06 levels in VASP, 4 runs (98 to 103 atoms): 134 to 196 s each on 16 vCPUs (AMD EPYC, Intel Xeon).", "r²SCAN optical spectrum in VASP, 4 runs (98 to 103 atoms): 510 to 779 s each on 16 vCPUs (AMD EPYC, Intel Xeon)."]}